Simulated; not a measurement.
{"formula": "Ba2NbO3N", "space_group": "Cmcm", "property": "orbital make-up of the electronic states", "method": {"name": "r²SCAN, with Löwdin's projections of the states", "program": "our DFT code", "known_error": "In our tests on 61 crystals, our DFT code and VASP agreed within 0.05 eV on a centre and 1 point on a share nine times in ten, but another choice of orbitals often changes a share by 10 to 60% of itself, and typically moves a centre by 0.1 eV, or by 0.3 for an early metal's d and 0.7 for a metal's p."}, "notes": ["Our DFT code projects the states on free atoms' orbitals, made orthogonal by Löwdin's method, and our own script averages over energy, so counts and shares are approximate.", "A shell's centre is the mean energy of the middle 80% of its filled states, over all its element's atoms, and its marks are the means around their 10% and 90% points. Its count includes its share of the bonds, so a formally empty shell has one too.", "What a shell has below the lowest energy that is counted, as in the 2s bands of N, O and F, is left out, so its count can be short.", "Energies are from the valence-band top, and states are counted down to −12 eV, or −17 for Ba 5p. A shell may have gaps between its marks, so its centre is a mean and needn't be a level. Weight in a distant band can pull a mark far out, and the centre too.", "The shares of the highest filled and the lowest empty state are means over any states that are degenerate with them. Those within 0.3 eV can differ, since a flatter band nearby can outweigh that state.", "The rest of the states lies in shells that aren't named, such as most elements' outer s, or in no orbital, as between the atoms. Most metals' empty p shells aren't projected on, so their neighbours' counts and shares take in part of that weight.", "The empty d shell of Ba is projected on for the shares, and not for the counts.", "The d shell of Ba is wide enough to take in part of the neighbours' states, so its weight in the filled states can be too high.", "These states are calculated without spin–orbit coupling, which would split Ba 5p."], "structure": {"cell": {"a": 13.376, "b": 5.87, "c": 5.829}, "sites": [["Ba", "8g", 0.1449, 0.2356, 0.25], ["Nb", "4c", 0, 0.7291, 0.25], ["O", "4a", 0, 0, 0], ["O", "8g", 0.151, 0.7602, 0.25], ["N", "4b", 0, 0.5, 0]], "relaxed_in": "r²SCAN", "starting_structure": "a calculated one from the Open Quantum Materials Database"}, "values": {"filled_shells": {"Ba 5p": {"electrons_per_atom": 5.9, "centre_eV": -11.73, "lower_mark_eV": -12.2, "upper_mark_eV": -10.5}, "Nb 4d": {"electrons_per_atom": 2.7, "centre_eV": -3.7, "lower_mark_eV": -5.3, "upper_mark_eV": -2.1}, "O 2p": {"electrons_per_atom": 5.2, "centre_eV": -2.63, "lower_mark_eV": -4.3, "upper_mark_eV": -1.3}, "N 2p": {"electrons_per_atom": 4.2, "centre_eV": -2.12, "lower_mark_eV": -4.2, "upper_mark_eV": -0.8}}, "shares_within_0.3_eV_of_the_valence_band_top_percent": {"N 2p": 71, "O 2p": 17, "Ba 5d": 6, "Nb 4d": 4, "the rest": 2}, "shares_within_0.3_eV_of_the_conduction_band_bottom_percent": {"Nb 4d": 87, "Ba 5d": 5, "N 2p": 4, "O 2p": 2, "the rest": 1}, "shares_of_the_highest_filled_state_percent": {"N 2p": 78, "O 2p": 16, "Ba 5d": 5, "the rest": 2}, "shares_of_the_lowest_empty_state_percent": {"Nb 4d": 94, "Ba 5d": 5, "the rest": 1}}, "ground_state": {"method": "r²SCAN", "program": "our DFT code", "energy_above_hull_meV_per_atom": 0, "magnetic_order": "none"}, "notes_on_the_results": {"notes": ["The highest energy at which Ba 5p holds most of the states is −10.98 eV, and the next band begins 5.80 eV above that.", "The remaining notes are on the crystal's structure and ground state.", "At its size, the gap in r²SCAN is typically 20 to 40% too narrow, by our tests, and can be under half the real one."]}, "run_times": {"this_property": ["Our DFT code, r²SCAN single point with density of states, 2 runs (14 atoms, 180 k-points, 1,210-point k-mesh for the density of states): 29 to 33 s each on 16 vCPUs (AMD EPYC).", "Of these, the runs added for the analysis of the shells (methods run: r²SCAN) used 8.8 vCPU-minutes.", "Of these, the runs added for the analysis of the band edges (methods run: r²SCAN) used 7.7 vCPU-minutes.", "A calculation may also rest on runs that weren't added for it."]}}